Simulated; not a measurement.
{"material": "amorphous SiO₂/largely crystalline HfO₂ with an oxide layer of 50% Bi and 50% Ca", "family": "dipole layers between amorphous silica and largely crystalline hafnia", "design": {"dopant": "Ca", "codopant": "Bi", "share": 50}, "added_cations_1e14_per_cm2": {"Bi": 3.63, "Ca": 3.63}, "method": "Learned potentials made this structure. NEP89 quenched the two films, and PET-MAD relaxed them, and then, with every mass set to 25 u, melted the middle of the stack at 5000 K, held it at 3200 K for 4.5 ps, cooled it to 1400 K in 9 ps and then to 100 K, and relaxed it. r²SCAN at 500 eV (PAW, Γ point, dipole correction) then relaxed it for up to 12 steps, towards 0.12 eV/Å. Atoms tagged 0 stayed where the potentials put them, and those tagged 2 moved as one body. The undoped stacks' and crystalline oxides' values were calculated beforehand in the DFT code, with the same PAW files. A threshold shift is the vacuum step of a blank, which is the same stack with a layer of HfO₂, less this stack's.", "check_against_measurements": "This method missed its check: for six elements, differences between mean shifts were 0.32 V off, where 0.25 was allowed and predicting no change gives 0.44. That supports a large change's direction, and not its size. The other quantities are unchecked. No measured shift was compared for Bi. No measured shift was compared for Ca.", "limits": "There is no silicon channel, gate metal or fixed charge, and the layer was put at the interface by hand. The potentials have no explicit long-range electrostatics. PET-MAD's energies favour large dipoles more than r²SCAN's do, so it probably exaggerates differences between layers. The slab's free faces can set its gap. The melt's height is fixed by an assumed volume for each oxide, which the added thickness mostly repeats.", "note": "This is one small glass. Its step scatters from glass to glass by 0.6 to 1.2 V, depending on the layer, so only the mean of many is a prediction. A state's shares are as the DFT code divides it among the atoms, and another division would give other shares.", "zero_of_the_shifts": "The blank only adds HfO₂ to HfO₂, which should shift nothing, yet its vacuum step lies 0.26 ± 0.05 V from that of the stack with no layer, for an unknown cause. So the zero of these shifts is unsure by about that much, and those from the blank were mostly more negative than the measured ones.", "threshold_shift_of_all_cells_V": {"mean": -0.897, "standard_error": 0.081, "cells": 127, "mean_from_the_stack_with_no_layer": -0.626}, "r2SCAN": {"vacuum_step_hafnia_less_silica_eV": -0.141, "slab_gap_eV": 3.539, "highest_filled_state_shares": {"O": 0.95, "Si": 0.0, "Hf": 0.05, "Bi": 0.0, "Ca": 0.0}, "lowest_empty_state_shares": {"O": 0.43, "Si": 0.02, "Hf": 0.02, "Bi": 0.51, "Ca": 0.03}, "threshold_shift_V": -1.681, "largest_force_left_eV_per_angstrom": 0.1, "dopants": {"Bi": {"effective_coordination_number": 3.28, "oxygen_bond_angstrom": 2.164, "share_of_its_oxygens_on_Si": 0.38, "share_of_its_oxygens_on_Hf": 0.62}, "Ca": {"effective_coordination_number": 4.77, "oxygen_bond_angstrom": 2.31, "share_of_its_oxygens_on_Si": 0.35, "share_of_its_oxygens_on_Hf": 0.59}}, "Si_O_Si_bridges": 43, "oxygens_on_one_Si": 10, "O_O_bonds": 0}, "structure_from_the_learned_potentials": {"cell_angstrom": [10.5, 10.5, 29.0], "elements": "O O Si O O O O O O Si Si Si Si O O Si O Si O O O Si Si O O Si O O Si O O O O Si O Si Si O O Si O O O O O O O O Si O O O Si O O O O Si Si Si Si O Si Si O O O O O Si O O Hf O O Hf O Hf Hf O O O Hf Hf O O Hf O Hf O Hf O O O Hf O Hf O O O O O Hf O O O O O O O O O O O O O O O O Hf O O Hf Hf O O O Hf O O Hf Hf O O O Hf O O Hf Hf O Hf Hf Hf Bi O O Bi Bi O Bi O O O Ca Ca O O O Ca O Ca", "tags": "110010010100100011101110111010101001111001101001011001010110000100111010212121212121211122222212111112212222111211112111111211222211222212212122111111111111111111", "positions_angstrom": [[2.831, 2.253, 12.948], [5.897, 6.978, 10.409], [0.344, 5.976, 6.19], [9.718, 9.804, 5.379], [4.405, 8.901, 9.842], [4.152, 6.838, 7.877], [7.251, 0.693, 5.263], [7.159, 2.497, 9.722], [0.529, 8.757, 7.498], [6.391, 9.526, 13.04], [0.458, 9.596, 8.87], [3.5, 6.407, 6.45], [2.76, 5.262, 15.071], [6.832, 5.11, 6.74], [0.654, 3.058, 7.922], [5.507, 4.121, 6.609], [7.041, 10.182, 9.742], [8.301, 9.962, 10.734], [7.818, 5.61, 9.123], [6.113, 8.684, 7.883], [1.358, 4.26, 11.854], [5.598, 3.084, 9.626], [6.847, 5.679, 10.421], [4.323, 5.068, 5.993], [1.924, 9.174, 12.371], [1.831, 8.025, 11.226], [2.889, 6.332, 16.262], [5.189, 3.599, 8.117], [0.572, 2.111, 9.232], [5.562, 2.706, 5.737], [1.964, 6.039, 13.783], [8.28, 10.356, 7.466], [8.637, 0.921, 11.385], [6.818, 10.139, 8.15], [4.544, 0.043, 5.347], [1.535, 2.661, 12.051], [0.894, 5.598, 12.634], [5.722, 0.497, 12.992], [9.586, 9.439, 9.868], [5.759, 1.071, 5.9], [3.595, 9.379, 7.497], [5.154, 8.585, 12.399], [5.816, 4.45, 10.539], [9.48, 6.137, 7.12], [1.639, 4.058, 15.303], [8.721, 3.647, 7.471], [3.735, 7.748, 5.488], [1.552, 8.832, 9.834], [0.486, 8.895, 5.863], [9.738, 2.68, 9.916], [7.769, 5.829, 11.753], [1.92, 6.02, 6.668], [4.563, 8.34, 8.301], [7.552, 4.566, 14.18], [1.916, 9.595, 5.419], [4.582, 2.091, 10.272], [0.292, 7.362, 5.294], [4.711, 7.837, 11.048], [8.395, 2.392, 10.73], [8.717, 0.44, 5.995], [3.476, 9.358, 5.869], [0.119, 4.393, 5.712], [10.071, 3.192, 6.706], [8.387, 4.785, 12.823], [9.642, 1.796, 5.993], [0.574, 0.648, 8.494], [3.244, 7.17, 11.224], [1.606, 2.026, 10.52], [0.738, 6.876, 11.631], [8.234, 5.179, 7.608], [7.712, 9.194, 12.051], [5.866, 0.78, 7.496], [6.615, 5.887, 22.21], [8.272, 5.586, 18.121], [4.866, 7.0, 21.919], [6.618, 6.9, 18.546], [6.614, 4.514, 23.682], [4.928, 4.307, 19.668], [1.368, 3.223, 23.31], [6.611, 8.346, 19.916], [3.117, 4.514, 23.681], [1.368, 0.153, 18.096], [8.366, 8.474, 23.306], [2.984, 1.454, 18.277], [1.369, 9.729, 21.723], [8.606, 0.234, 17.877], [8.389, 4.156, 19.556], [10.108, 3.038, 19.936], [3.115, 5.887, 22.208], [3.116, 9.764, 23.682], [10.116, 0.64, 22.206], [10.116, 4.517, 23.683], [3.116, 2.073, 23.737], [6.616, 7.323, 23.735], [1.412, 9.324, 19.616], [1.368, 4.478, 21.726], [10.028, 6.904, 18.366], [10.118, 5.63, 20.072], [4.999, 8.105, 17.924], [4.777, 0.382, 17.945], [0.124, 1.694, 15.759], [8.364, 4.478, 21.727], [8.366, 3.223, 23.31], [9.884, 6.773, 16.211], [10.116, 2.075, 23.734], [3.115, 7.323, 23.733], [4.866, 1.752, 21.92], [10.116, 7.326, 23.734], [10.05, 8.392, 19.78], [1.322, 2.696, 18.11], [4.164, 4.591, 14.672], [8.364, 9.728, 21.722], [6.211, 2.088, 15.616], [10.074, 0.392, 20.07], [8.36, 3.339, 12.047], [2.607, 0.021, 14.732], [8.366, 7.003, 21.918], [2.98, 5.62, 19.865], [6.656, 0.353, 20.016], [1.973, 1.998, 14.953], [8.225, 8.104, 17.958], [6.642, 5.652, 20.146], [10.151, 1.555, 18.38], [6.616, 0.638, 22.21], [10.024, 9.715, 14.422], [3.371, 3.079, 19.44], [10.115, 9.766, 23.676], [1.367, 8.474, 23.306], [4.866, 9.725, 21.725], [1.368, 1.755, 21.919], [8.33, 9.586, 19.56], [1.292, 4.169, 19.552], [4.867, 4.476, 21.724], [6.617, 2.073, 23.736], [6.617, 9.764, 23.681], [4.867, 8.471, 23.308], [5.003, 5.57, 18.126], [8.366, 1.754, 21.918], [3.116, 0.638, 22.21], [3.306, 6.911, 18.205], [1.366, 7.003, 21.918], [4.942, 9.595, 19.553], [10.115, 5.889, 22.21], [4.867, 3.222, 23.308], [5.726, 3.268, 14.008], [0.673, 5.165, 17.886], [6.55, 3.205, 19.418], [9.298, 1.176, 14.198], [9.966, 4.628, 16.199], [3.247, 8.372, 19.726], [1.48, 8.826, 14.446], [3.133, 0.362, 20.069], [3.348, 1.938, 16.317], [6.707, 9.177, 14.579], [3.921, 0.572, 11.584], [8.518, 8.509, 15.745], [9.902, 5.266, 13.244], [8.775, 2.981, 17.821], [0.402, 2.035, 13.065], [6.818, 1.681, 17.822], [1.399, 7.778, 18.165], [4.88, 0.215, 15.552]]}, "structure_after_r2SCAN": {"cell_angstrom": [10.5, 10.5, 29.0], "elements": "O O Si O O O O O O Si Si Si Si O O Si O Si O O O Si Si O O Si O O Si O O O O Si O Si Si O O Si O O O O O O O O Si O O O Si O O O O Si Si Si Si O Si Si O O O O O Si O O Hf O O Hf O Hf Hf O O O Hf Hf O O Hf O Hf O Hf O O O Hf O Hf O O O O O Hf O O O O O O O O O O O O O O O O Hf O O Hf Hf O O O Hf O O Hf Hf O O O Hf O O Hf Hf O Hf Hf Hf Bi O O Bi Bi O Bi O O O Ca Ca O O O Ca O Ca", "tags": "110010010100100011101110111010101001111001101001011001010110000100111010212121212121211122222212111112212222111211112111111211222211222212212122111111111111111111", "positions_angstrom": [[2.937, 2.341, 12.752], [5.842, 6.901, 10.214], [0.344, 5.976, 6.19], [9.718, 9.804, 5.379], [4.422, 8.895, 9.848], [4.152, 6.838, 7.877], [7.251, 0.693, 5.263], [7.188, 2.465, 9.654], [0.529, 8.757, 7.498], [6.387, 9.367, 12.894], [0.458, 9.596, 8.87], [3.5, 6.407, 6.45], [2.902, 5.358, 14.694], [6.832, 5.11, 6.74], [0.654, 3.058, 7.922], [5.507, 4.121, 6.609], [7.053, 10.184, 9.729], [8.314, 9.937, 10.705], [7.847, 5.581, 9.116], [6.113, 8.684, 7.883], [1.414, 4.324, 11.617], [5.62, 3.038, 9.6], [6.83, 5.649, 10.369], [4.323, 5.068, 5.993], [2.065, 9.108, 12.279], [1.87, 8.009, 11.115], [3.075, 6.476, 15.832], [5.189, 3.599, 8.117], [0.593, 2.102, 9.207], [5.562, 2.706, 5.737], [2.012, 6.148, 13.483], [8.28, 10.356, 7.466], [8.62, 0.9, 11.372], [6.818, 10.139, 8.15], [4.544, 0.043, 5.347], [1.617, 2.745, 11.902], [0.917, 5.65, 12.393], [5.66, 0.294, 12.756], [9.606, 9.424, 9.851], [5.759, 1.071, 5.9], [3.595, 9.379, 7.497], [5.227, 8.282, 12.376], [5.854, 4.382, 10.542], [9.48, 6.137, 7.12], [1.834, 4.127, 14.94], [8.721, 3.647, 7.471], [3.735, 7.748, 5.488], [1.613, 8.894, 9.773], [0.486, 8.895, 5.863], [9.767, 2.64, 9.918], [7.738, 5.888, 11.686], [1.92, 6.02, 6.668], [4.563, 8.34, 8.301], [7.604, 4.643, 14.071], [1.916, 9.595, 5.419], [4.605, 2.021, 10.192], [0.292, 7.362, 5.294], [4.702, 7.728, 10.974], [8.402, 2.367, 10.689], [8.717, 0.44, 5.995], [3.476, 9.358, 5.869], [0.119, 4.393, 5.712], [10.071, 3.192, 6.706], [8.414, 4.833, 12.704], [9.642, 1.796, 5.993], [0.574, 0.648, 8.494], [3.226, 7.074, 11.044], [1.687, 2.038, 10.413], [0.696, 6.914, 11.392], [8.234, 5.179, 7.608], [7.744, 9.079, 11.954], [5.866, 0.78, 7.496], [6.854, 5.975, 21.709], [8.524, 5.629, 17.576], [5.106, 7.089, 21.418], [6.849, 6.979, 18.049], [6.853, 4.602, 23.181], [5.172, 4.394, 19.178], [1.607, 3.312, 22.809], [6.847, 8.412, 19.431], [3.356, 4.602, 23.18], [1.648, 0.236, 17.589], [8.606, 8.562, 22.805], [3.247, 1.552, 17.854], [1.608, 9.817, 21.222], [8.855, 0.284, 17.361], [8.623, 4.233, 19.077], [10.346, 3.124, 19.429], [3.354, 5.975, 21.706], [3.355, 9.852, 23.181], [10.356, 0.729, 21.705], [10.355, 4.605, 23.182], [3.356, 2.162, 23.236], [6.856, 7.411, 23.234], [1.647, 9.432, 19.131], [1.607, 4.566, 21.225], [10.296, 7.008, 17.909], [10.326, 5.716, 19.578], [5.233, 8.188, 17.454], [5.006, 0.457, 17.509], [0.278, 1.734, 15.555], [8.604, 4.567, 21.226], [8.606, 3.311, 22.809], [10.122, 6.881, 15.754], [10.356, 2.163, 23.233], [3.355, 7.411, 23.232], [5.106, 1.84, 21.418], [10.356, 7.414, 23.233], [10.302, 8.475, 19.323], [1.587, 2.777, 17.638], [4.326, 4.776, 14.233], [8.604, 9.816, 21.221], [6.431, 2.088, 15.217], [10.33, 0.467, 19.555], [8.347, 3.371, 11.957], [2.744, 0.1, 14.468], [8.605, 7.091, 21.417], [3.218, 5.71, 19.383], [6.91, 0.428, 19.51], [2.128, 2.076, 14.721], [8.48, 8.16, 17.528], [6.897, 5.733, 19.632], [10.396, 1.632, 17.856], [6.855, 0.726, 21.708], [10.183, 9.783, 14.138], [3.611, 3.175, 19.001], [10.355, 9.855, 23.175], [1.607, 8.562, 22.805], [5.105, 9.813, 21.224], [1.607, 1.843, 21.418], [8.578, 9.661, 19.077], [1.529, 4.245, 19.071], [5.106, 4.564, 21.223], [6.856, 2.161, 23.234], [6.856, 9.852, 23.18], [5.106, 8.559, 22.807], [5.232, 5.649, 17.629], [8.605, 1.842, 21.417], [3.355, 0.726, 21.709], [3.546, 7.001, 17.76], [1.605, 7.091, 21.416], [5.182, 9.654, 19.081], [10.354, 5.977, 21.709], [5.106, 3.31, 22.807], [5.811, 3.332, 13.711], [0.91, 5.252, 17.417], [6.78, 3.29, 18.928], [9.397, 1.223, 14.068], [10.048, 4.727, 15.834], [3.475, 8.456, 19.258], [1.624, 8.866, 14.383], [3.361, 0.441, 19.594], [3.65, 2.087, 15.908], [6.746, 9.136, 14.438], [3.835, 0.51, 11.464], [8.68, 8.542, 15.339], [9.948, 5.288, 13.03], [8.986, 3.052, 17.347], [0.48, 2.137, 12.905], [7.044, 1.716, 17.394], [1.635, 7.899, 17.675], [5.037, 0.241, 15.192]]}, "run_times": ["melt and quench of 2 cells with the learned potential PET-MAD, 64 runs (162 atoms): 3,067 to 6,773 s each on 4 vCPUs (AMD EPYC, Intel Xeon).", "r²SCAN relaxation, 128 runs (162 atoms): 112 to 903 s each on 16 vCPUs (AMD EPYC, Intel Xeon).", "HSE06 single point, 4 runs (162 atoms): 463 to 796 s each on 16 vCPUs (AMD EPYC)."]}